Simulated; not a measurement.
{"formula": "Mo4Co2C", "space_group": "Fd-3m", "property": "phonon spectrum", "method": {"name": "harmonic phonons by finite displacements in r²SCAN", "program": "The DFT code for the forces and phonopy 4.13 for the interpolation, with our own scripts for the force constants and sums", "known_error": "In our tests on crystals that r²SCAN makes magnetic metals, the highest optical frequency at Γ, without any longitudinal shift, was typically 4% from the measured one and at worst 19% (12 crystals), but it gave a stable ferromagnet (hcp Co) a large imaginary mode in two programs."}, "notes": ["The force constants are from frozen waves at 3 distinct wavevectors, on a superlattice that is at least 15 Å across.", "The electrons are smeared by 0.15 eV, which weakens any anomaly that comes from the Fermi surface.", "The sums over the modes are given whether or not the crystal survives to each temperature, and leave out anharmonicity, thermal expansion, the electrons' part and the spins' part.", "The k-points can move a metal's low modes far: in our tests a denser mesh raised one by half in one metal, and made a large imaginary one real in another.", "The spectrum is that of this magnetic state, and weak moments that the real metal lacks could hide an instability.", "An instability that the Fermi surface causes between the calculated wavevectors could be missed, as could a weak one to a uniform strain.", "The Debye temperature is that of a Debye spectrum with the same mean frequency, and can lie far from the usual one, which rests on the sound waves.", "The dispersion's lines are in the reciprocal axes of the conventional cell, and run from Γ up to the wave that doubles the primitive cell. A point with * is interpolated, which is least sure for the lowest branches, and can make a real mode imaginary.", "The remaining notes are on the crystal's structure and ground state.", "r²SCAN puts the magnetic metals Cr, Fe and Co too low in energy beside many of their compounds, so one that has been made can seem unstable, most of all where that element is among its competing phases.", "r²SCAN can give a metal moments that are too large, or that the real one lacks, and can choose the wrong order."], "values": {"has_imaginary_modes": false, "highest_frequency_cm-1": 665, "optical_frequencies_at_gamma_cm-1": [108, 108, 108, 119, 119, 119, 119, 119, 128, 128, 128, 133, 133, 133, 142, 142, 142, 147, 147, 147, 147, 147, 147, 152, 152, 157, 157, 157, 161, 161, 161, 170, 190, 190, 190, 204, 204, 204, 213, 213, 213, 220, 220, 220, 220, 220, 220, 225, 225, 225, 234, 239, 239, 239, 247, 247, 259, 259, 259, 262, 262, 265, 265, 265, 272, 283, 296, 296, 296, 589, 589, 589, 596, 596, 596, 637, 652, 652, 652, 665, 665], "frequencies_at_zone_boundary_cm-1": {"L": [85, 85, 88, 88, 109, 109, 115, 115, 117, 123, 123, 128, 128, 131, 132, 132, 136, 137, 137, 139, 146, 149, 149, 151, 151, 154, 163, 163, 164, 164, 166, 166, 170, 170, 170, 170, 176, 192, 193, 202, 202, 203, 203, 205, 211, 215, 217, 220, 220, 225, 225, 225, 229, 229, 232, 232, 239, 250, 250, 253, 256, 256, 260, 260, 263, 267, 267, 275, 293, 298, 298, 299, 585, 592, 592, 611, 615, 615, 621, 621, 623, 646, 657, 657], "X": [92, 92, 93, 93, 100, 100, 114, 114, 122, 122, 124, 124, 130, 130, 132, 132, 134, 134, 141, 141, 147, 147, 157, 157, 158, 158, 162, 162, 164, 164, 165, 165, 170, 170, 174, 174, 188, 188, 196, 196, 203, 203, 205, 205, 206, 206, 215, 215, 222, 222, 222, 222, 229, 229, 230, 230, 236, 236, 251, 251, 254, 254, 256, 256, 270, 270, 273, 273, 299, 299, 299, 299, 590, 590, 612, 612, 613, 613, 615, 615, 631, 631, 654, 654]}, "dispersion_cm-1": {"(ζ, 0, 0)": {"ζ = 0": [0, 0, 0, 108, 108, 108, 119, 119, 119, 119, 119, 128, 128, 128, 133, 133, 133, 142, 142, 142, 147, 147, 147, 147, 147, 147, 152, 152, 157, 157, 157, 161, 161, 161, 170, 190, 190, 190, 204, 204, 204, 213, 213, 213, 220, 220, 220, 220, 220, 220, 225, 225, 225, 234, 239, 239, 239, 247, 247, 259, 259, 259, 262, 262, 265, 265, 265, 272, 283, 296, 296, 296, 589, 589, 589, 596, 596, 596, 637, 652, 652, 652, 665, 665], "ζ = 1/2*": [52, 52, 96, 106, 113, 113, 114, 118, 118, 120, 123, 123, 123, 126, 128, 131, 136, 138, 138, 142, 143, 143, 147, 151, 151, 153, 154, 156, 156, 162, 162, 164, 166, 166, 181, 182, 182, 191, 202, 205, 205, 207, 208, 208, 212, 215, 215, 216, 218, 225, 227, 227, 229, 229, 233, 237, 237, 249, 249, 252, 256, 256, 259, 261, 264, 268, 268, 273, 291, 297, 297, 298, 591, 591, 592, 597, 602, 602, 631, 644, 644, 647, 651, 661], "ζ = 1": [92, 92, 93, 93, 100, 100, 114, 114, 122, 122, 124, 124, 130, 130, 132, 132, 134, 134, 141, 141, 147, 147, 157, 157, 158, 158, 162, 162, 164, 164, 165, 165, 170, 170, 174, 174, 188, 188, 196, 196, 203, 203, 205, 205, 206, 206, 215, 215, 222, 222, 222, 222, 229, 229, 230, 230, 236, 236, 251, 251, 254, 254, 256, 256, 270, 270, 273, 273, 299, 299, 299, 299, 590, 590, 612, 612, 613, 613, 615, 615, 631, 631, 654, 654]}, "(ζ, ζ, 0)": {"ζ = 0": [0, 0, 0, 108, 108, 108, 119, 119, 119, 119, 119, 128, 128, 128, 133, 133, 133, 142, 142, 142, 147, 147, 147, 147, 147, 147, 152, 152, 157, 157, 157, 161, 161, 161, 170, 190, 190, 190, 204, 204, 204, 213, 213, 213, 220, 220, 220, 220, 220, 220, 225, 225, 225, 234, 239, 239, 239, 247, 247, 259, 259, 259, 262, 262, 265, 265, 265, 272, 283, 296, 296, 296, 589, 589, 589, 596, 596, 596, 637, 652, 652, 652, 665, 665], "ζ = 1/2*": [71, 75, 101, 106, 109, 111, 112, 116, 118, 119, 120, 123, 124, 126, 128, 130, 139, 140, 140, 144, 147, 149, 152, 152, 154, 154, 155, 157, 158, 160, 164, 166, 168, 169, 177, 177, 186, 192, 199, 200, 201, 205, 206, 208, 209, 209, 214, 216, 219, 226, 227, 227, 228, 230, 231, 235, 237, 249, 250, 251, 254, 256, 259, 259, 265, 268, 270, 274, 294, 298, 298, 299, 588, 592, 598, 600, 600, 617, 619, 634, 641, 644, 650, 656], "ζ = 1": [92, 92, 93, 93, 100, 100, 114, 114, 122, 122, 124, 124, 130, 130, 132, 132, 134, 134, 141, 141, 147, 147, 157, 157, 158, 158, 162, 162, 164, 164, 165, 165, 170, 170, 174, 174, 188, 188, 196, 196, 203, 203, 205, 205, 206, 206, 215, 215, 222, 222, 222, 222, 229, 229, 230, 230, 236, 236, 251, 251, 254, 254, 256, 256, 270, 270, 273, 273, 299, 299, 299, 299, 590, 590, 612, 612, 613, 613, 615, 615, 631, 631, 654, 654]}, "(ζ, ζ, ζ)": {"ζ = 0": [0, 0, 0, 108, 108, 108, 119, 119, 119, 119, 119, 128, 128, 128, 133, 133, 133, 142, 142, 142, 147, 147, 147, 147, 147, 147, 152, 152, 157, 157, 157, 161, 161, 161, 170, 190, 190, 190, 204, 204, 204, 213, 213, 213, 220, 220, 220, 220, 220, 220, 225, 225, 225, 234, 239, 239, 239, 247, 247, 259, 259, 259, 262, 262, 265, 265, 265, 272, 283, 296, 296, 296, 589, 589, 589, 596, 596, 596, 637, 652, 652, 652, 665, 665], "ζ = 1/4*": [47, 47, 83, 110, 110, 111, 116, 116, 117, 117, 121, 124, 124, 128, 132, 132, 137, 138, 138, 140, 143, 146, 146, 151, 151, 151, 156, 156, 157, 158, 158, 163, 166, 166, 180, 184, 184, 191, 200, 205, 205, 207, 207, 212, 213, 217, 217, 218, 220, 225, 225, 228, 228, 228, 235, 235, 239, 248, 248, 258, 258, 258, 261, 261, 262, 266, 266, 273, 289, 297, 297, 297, 587, 593, 593, 597, 597, 602, 633, 644, 644, 649, 660, 660], "ζ = 1/2": [85, 85, 88, 88, 109, 109, 115, 115, 117, 123, 123, 128, 128, 131, 132, 132, 136, 137, 137, 139, 146, 149, 149, 151, 151, 154, 163, 163, 164, 164, 166, 166, 170, 170, 170, 170, 176, 192, 193, 202, 202, 203, 203, 205, 211, 215, 217, 220, 220, 225, 225, 225, 229, 229, 232, 232, 239, 250, 250, 253, 256, 256, 260, 260, 263, 267, 267, 275, 293, 298, 298, 299, 585, 592, 592, 611, 615, 615, 621, 621, 623, 646, 657, 657]}}, "density_of_states": {"bin_width_cm-1": 40, "percent_of_modes": [0, 1, 11, 21, 13, 21, 13, 5, 0, 0, 0, 0, 0, 0, 4, 6, 4]}, "mean_frequency_cm-1": 249, "mean_frequency_by_element_cm-1": {"Mo": 180, "Co": 213, "C": 596}, "debye_temperature_of_the_mean_frequency_K": 477, "widest_gap_cm-1": 286, "branch_groups": [{"branches": 68, "range_cm-1": [0, 275], "kinetic_energy_percent": {"Mo": 66, "Co": 33}}, {"branches": 4, "range_cm-1": [283, 299], "kinetic_energy_percent": {"Mo": 61, "Co": 39}}, {"branches": 12, "range_cm-1": [585, 665], "kinetic_energy_percent": {"C": 95}}], "zero_point_energy_meV_per_atom": 46.2, "vibrational_free_energy_meV_per_atom": {"50 K": 46, "100 K": 44, "200 K": 31, "298 K": 8, "600 K": -102, "1000 K": -305}, "vibrational_entropy_J_per_K_mol_atoms": {"50 K": 1.4, "100 K": 7.1, "200 K": 18.1, "298 K": 26.3, "600 K": 42.4, "1000 K": 54.8}, "isochoric_heat_capacity_J_per_K_mol_atoms": {"50 K": 4.2, "100 K": 12.3, "200 K": 19.1, "298 K": 21.7, "600 K": 24.0, "1000 K": 24.6}, "isochoric_specific_heat_at_298_K_J_per_g_K": 0.295, "mean_on_site_force_constant_N_per_m": {"Mo": 214, "Co": 167, "C": 259}, "rms_displacement_along_one_axis_at_298_K_Å": {"Mo": 0.06, "Co": 0.064, "C": 0.064}, "rms_displacement_along_one_axis_at_0_K_Å": {"Mo": 0.033, "Co": 0.039, "C": 0.051}}, "structure": {"origin_choice": 2, "cell": {"a": 11.242}, "sites": [["Mo", "16c", 0, 0, 0], ["Mo", "48f", 0.4353, 0.125, 0.125], ["Co", "32e", 0.2059, 0.2059, 0.2059], ["C", "16d", 0.5, 0.5, 0.5]], "relaxed_in": "r²SCAN", "starting_structure": "a calculated one from the Materials Project"}, "ground_state": {"method": "r²SCAN", "program": "dft", "energy_above_hull_meV_per_atom": 47, "magnetic_order": "ferromagnetic"}, "notes_on_the_results": {"notes": ["The zone's boundary is listed only where a wave doubles the cell. The softest mode there has 68% of its kinetic energy on Mo and 32% on Co, and moves the atoms mostly across the wavevector.", "The forces are those of its calculated ferromagnetic order at 0 K."]}, "run_times": {"this_property": ["r²SCAN single point, 26 runs (spin-polarised): from 26 s (28 atoms, 6×6×6 k-mesh) to 12 min (56 atoms, 108 k-points) on 16 vCPUs (AMD EPYC), summing to 3.0 h.", "phonopy, phonon spectrum and thermal properties from given force constants (28 atoms): 2 s on 4 vCPUs (AMD EPYC).", "phonopy, phonon density of states from given force constants (28 atoms): 2 s on 4 vCPUs (AMD EPYC).", "phonopy, phonon dispersion from given force constants (28 atoms): 2 s on 4 vCPUs (AMD EPYC).", "Together these used 48 vCPU-hours."]}}